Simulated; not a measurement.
{"material": "amorphous SiO₂/largely crystalline HfO₂ with an oxide layer of 50% Sc and 50% Sr", "family": "dipole layers between amorphous silica and largely crystalline hafnia", "design": {"dopant": "Sr", "codopant": "Sc", "share": 50}, "added_cations_1e14_per_cm2": {"Sc": 3.63, "Sr": 3.63}, "method": "Learned potentials made this structure. NEP89 quenched the two films, and PET-MAD relaxed them, and then, with every mass set to 25 u, melted the middle of the stack at 5000 K, held it at 3200 K for 4.5 ps, cooled it to 1400 K in 9 ps and then to 100 K, and relaxed it. r²SCAN at 500 eV (PAW, Γ point, dipole correction) then relaxed it for up to 12 steps, towards 0.12 eV/Å. Atoms tagged 0 stayed where the potentials put them, and those tagged 2 moved as one body. The undoped stacks' and crystalline oxides' values were calculated beforehand in the DFT code, with the same PAW files. A threshold shift is the vacuum step of a blank, which is the same stack with a layer of HfO₂, less this stack's.", "check_against_measurements": "This method missed its check: for six elements, differences between mean shifts were 0.32 V off, where 0.25 was allowed and predicting no change gives 0.44. That supports a large change's direction, and not its size. The other quantities are unchecked. Measured with Sc alone, in other stacks: −0.05 V for a whole film of its oxide, with fixed charge taken out (Adachi et al., ECS Transactions 11(4), 157, 2007). Measured with Sr alone, in other stacks: the most negative of five caps of unknown dose (Kirsch et al., Applied Physics Letters, 2008), whose shifts were 0.25 to 0.6 V in size (Sivasubramani et al., VLSI Symposium 2007).", "limits": "There is no silicon channel, gate metal or fixed charge, and the layer was put at the interface by hand. The potentials have no explicit long-range electrostatics. PET-MAD's energies favour large dipoles more than r²SCAN's do, so it probably exaggerates differences between layers. The slab's free faces can set its gap. The melt's height is fixed by an assumed volume for each oxide, which the added thickness mostly repeats.", "note": "This is one small glass. Its step scatters from glass to glass by 0.6 to 1.2 V, depending on the layer, so only the mean of many is a prediction. A state's shares are as the DFT code divides it among the atoms, and another division would give other shares.", "zero_of_the_shifts": "The blank only adds HfO₂ to HfO₂, which should shift nothing, yet its vacuum step lies 0.26 ± 0.05 V from that of the stack with no layer, for an unknown cause. So the zero of these shifts is unsure by about that much, and those from the blank were mostly more negative than the measured ones.", "threshold_shift_of_all_cells_V": {"mean": -0.715, "standard_error": 0.079, "cells": 128, "mean_from_the_stack_with_no_layer": -0.45}, "r2SCAN": {"vacuum_step_hafnia_less_silica_eV": 0.681, "slab_gap_eV": 3.285, "highest_filled_state_shares": {"O": 0.94, "Si": 0.0, "Hf": 0.04, "Sc": 0.0, "Sr": 0.03}, "lowest_empty_state_shares": {"O": 0.66, "Si": 0.29, "Hf": 0.0, "Sc": 0.04, "Sr": 0.0}, "threshold_shift_V": -1.477, "largest_force_left_eV_per_angstrom": 0.153, "dopants": {"Sc": {"effective_coordination_number": 3.94, "oxygen_bond_angstrom": 1.998, "share_of_its_oxygens_on_Si": 0.47, "share_of_its_oxygens_on_Hf": 0.53}, "Sr": {"effective_coordination_number": 4.46, "oxygen_bond_angstrom": 2.429, "share_of_its_oxygens_on_Si": 0.21, "share_of_its_oxygens_on_Hf": 0.79}}, "Si_O_Si_bridges": 44, "oxygens_on_one_Si": 8, "O_O_bonds": 0}, "structure_from_the_learned_potentials": {"cell_angstrom": [10.5, 10.5, 29.0], "elements": "O Si O O Si O O O Si O O O Si Si O O Si O O Si Si Si O O O O O O O Si Si O O Si O Si Si O Si O O O O O O O Si O O Si O Si O Si O Si O O O Si O O O Si O O Si Si O O O O O O Hf O O Hf O Hf O Hf O O Hf O O O O O O Hf O O Hf Hf O O Hf O Hf O O O O O O Hf Hf Hf O Hf O Hf Hf O Hf O O O O Hf O O O Hf Hf O O Hf O O O Hf O O Hf O O O Hf O O O O O Sc O O O Sc Sr O Sr O Sc O Sr Sc Sr O O", "tags": "111010011110011110000000011011011100110100001000111110100110100100001011222122221211212122112121111122112111112221121122112212211222121112221221111111111111111111", "positions_angstrom": [[1.155, 7.271, 12.194], [8.858, 9.426, 12.45], [5.906, 6.038, 9.357], [5.727, 4.44, 7.386], [4.81, 8.502, 11.474], [9.86, 3.636, 5.987], [4.069, 10.345, 7.725], [7.862, 7.258, 10.463], [2.986, 4.454, 13.373], [6.803, 3.79, 9.764], [5.417, 7.21, 12.185], [3.89, 1.062, 5.383], [5.192, 7.603, 6.171], [6.451, 0.601, 12.247], [1.05, 5.281, 10.302], [3.336, 5.655, 9.155], [1.797, 6.203, 9.233], [2.062, 2.992, 5.735], [9.553, 6.292, 6.145], [6.739, 4.906, 8.544], [4.602, 10.347, 6.18], [10.162, 10.208, 6.613], [0.714, 2.523, 7.923], [4.682, 3.587, 5.299], [3.867, 2.398, 7.641], [7.251, 5.483, 12.502], [2.184, 1.026, 12.569], [0.279, 1.008, 5.815], [8.718, 2.072, 9.096], [8.418, 8.534, 9.526], [3.622, 2.554, 6.022], [1.977, 7.692, 9.807], [5.538, 1.537, 13.127], [8.259, 6.599, 11.949], [6.201, 0.14, 6.348], [4.479, 6.776, 9.014], [1.918, 8.392, 11.259], [0.651, 1.645, 10.334], [4.22, 1.172, 8.667], [3.232, 1.039, 9.975], [7.399, 4.626, 5.411], [4.439, 8.884, 5.473], [8.222, 4.952, 7.858], [5.248, 6.187, 5.376], [5.823, 1.466, 9.036], [1.017, 6.368, 7.852], [5.783, 4.693, 5.794], [9.318, 7.638, 8.48], [3.296, 8.698, 12.047], [0.696, 5.71, 11.822], [5.637, 9.88, 11.496], [1.913, 0.806, 10.991], [0.235, 1.535, 15.945], [8.778, 4.847, 6.311], [8.476, 7.887, 12.92], [7.301, 9.563, 6.85], [8.658, 9.953, 6.072], [1.396, 4.711, 12.855], [1.285, 9.801, 10.882], [10.303, 7.266, 7.236], [7.242, 1.545, 11.177], [10.142, 0.188, 8.167], [4.367, 7.405, 7.541], [7.18, 2.139, 9.698], [7.586, 9.566, 8.453], [0.325, 8.695, 6.582], [10.347, 1.604, 8.934], [0.586, 2.57, 6.307], [9.615, 5.726, 11.898], [6.732, 8.081, 6.448], [8.956, 9.468, 10.78], [4.587, 8.084, 9.922], [8.755, 9.444, 21.687], [5.256, 6.721, 21.886], [1.757, 8.195, 23.272], [1.745, 7.647, 18.173], [3.498, 1.799, 23.696], [0.002, 0.359, 22.166], [5.249, 4.192, 21.689], [0.003, 5.608, 22.173], [6.958, 6.886, 16.127], [5.258, 8.194, 23.276], [0.018, 5.322, 20.04], [5.35, 2.364, 18.096], [7.004, 0.357, 22.173], [3.528, 0.162, 20.044], [7.002, 1.797, 23.701], [6.985, 10.329, 19.919], [0.006, 9.49, 23.639], [1.754, 6.72, 21.884], [1.776, 2.45, 18.059], [8.767, 3.917, 19.554], [1.752, 1.471, 21.88], [7.054, 2.76, 19.903], [8.75, 2.944, 23.277], [10.444, 6.611, 18.273], [8.851, 10.431, 17.838], [5.566, 7.593, 18.705], [8.884, 9.339, 19.546], [6.978, 5.311, 19.993], [1.75, 2.943, 23.273], [7.009, 9.49, 23.649], [5.139, 5.173, 17.944], [4.897, 10.232, 17.85], [3.505, 7.051, 23.696], [3.512, 2.87, 19.785], [0.042, 0.135, 19.88], [5.291, 3.903, 19.551], [1.728, 9.173, 19.53], [3.567, 6.65, 18.394], [0.002, 1.796, 23.697], [3.504, 5.608, 22.171], [8.755, 6.721, 21.885], [3.544, 9.649, 16.292], [1.723, 3.943, 19.571], [8.753, 1.474, 21.884], [3.537, 1.404, 18.307], [8.701, 2.484, 17.958], [3.508, 9.493, 23.647], [0.007, 7.048, 23.7], [10.465, 8.093, 19.765], [6.981, 6.297, 17.977], [5.261, 9.442, 21.691], [5.254, 1.47, 21.887], [8.797, 5.214, 18.016], [8.757, 8.194, 23.274], [7.003, 5.606, 22.174], [10.488, 2.805, 19.659], [4.649, 9.727, 14.689], [3.503, 0.357, 22.17], [6.993, 4.239, 23.65], [1.76, 9.442, 21.686], [3.7, 7.638, 16.51], [5.25, 2.945, 23.275], [2.043, 10.34, 17.905], [3.457, 8.111, 19.864], [5.117, 9.28, 19.607], [8.744, 4.194, 21.692], [7.007, 7.047, 23.701], [1.75, 4.192, 21.69], [10.417, 1.399, 18.015], [10.495, 4.239, 23.647], [3.499, 4.242, 23.647], [3.49, 5.37, 20.038], [10.219, 7.123, 16.368], [1.917, 9.68, 15.04], [0.826, 0.554, 14.312], [3.135, 5.535, 14.558], [1.741, 5.184, 17.947], [7.652, 10.343, 13.039], [3.909, 1.127, 14.09], [1.869, 3.564, 16.031], [3.503, 1.311, 16.124], [5.166, 7.007, 14.678], [8.354, 7.785, 18.421], [7.077, 1.417, 18.444], [10.118, 9.83, 13.334], [8.502, 8.655, 15.963], [5.672, 5.295, 11.471], [1.524, 7.323, 14.958], [3.025, 2.996, 14.025], [4.047, 4.632, 12.173]]}, "structure_after_r2SCAN": {"cell_angstrom": [10.5, 10.5, 29.0], "elements": "O Si O O Si O O O Si O O O Si Si O O Si O O Si Si Si O O O O O O O Si Si O O Si O Si Si O Si O O O O O O O Si O O Si O Si O Si O Si O O O Si O O O Si O O Si Si O O O O O O Hf O O Hf O Hf O Hf O O Hf O O O O O O Hf O O Hf Hf O O Hf O Hf O O O O O O Hf Hf Hf O Hf O Hf Hf O Hf O O O O Hf O O O Hf Hf O O Hf O O O Hf O O Hf O O O Hf O O O O O Sc O O O Sc Sr O Sr O Sc O Sr Sc Sr O O", "tags": "111010011110011110000000011011011100110100001000111110100110100100001011222122221211212122112121111122112111112221121122112212211222121112221221111111111111111111", "positions_angstrom": [[1.049, 7.427, 12.113], [8.87, 9.612, 12.344], [5.95, 6.092, 9.31], [5.727, 4.44, 7.386], [4.783, 8.739, 11.433], [9.86, 3.636, 5.987], [4.069, 10.345, 7.725], [7.915, 7.303, 10.537], [3.174, 4.886, 13.216], [6.837, 3.791, 9.727], [5.672, 7.704, 12.246], [3.89, 1.062, 5.383], [5.192, 7.603, 6.171], [6.413, 0.705, 12.15], [1.06, 5.367, 10.325], [3.323, 5.675, 9.098], [1.808, 6.253, 9.232], [2.062, 2.992, 5.735], [9.553, 6.292, 6.145], [6.739, 4.906, 8.544], [4.602, 10.347, 6.18], [10.162, 10.208, 6.613], [0.714, 2.523, 7.923], [4.682, 3.587, 5.299], [3.867, 2.398, 7.641], [7.288, 5.771, 12.687], [2.217, 1.244, 12.534], [0.279, 1.008, 5.815], [8.726, 2.087, 9.011], [8.434, 8.55, 9.522], [3.622, 2.554, 6.022], [1.985, 7.768, 9.754], [5.708, 1.744, 13.086], [8.4, 6.735, 12.062], [6.201, 0.14, 6.348], [4.479, 6.776, 9.014], [1.903, 8.477, 11.208], [0.625, 1.714, 10.334], [4.22, 1.172, 8.667], [3.206, 1.111, 9.94], [7.399, 4.626, 5.411], [4.439, 8.884, 5.473], [8.222, 4.952, 7.858], [5.248, 6.187, 5.376], [5.824, 1.487, 9.011], [1.017, 6.368, 7.852], [5.783, 4.693, 5.794], [9.318, 7.638, 8.48], [3.274, 8.706, 12.018], [0.705, 5.83, 11.835], [5.373, 10.226, 11.308], [1.916, 0.929, 10.988], [0.217, 1.975, 15.77], [8.778, 4.847, 6.311], [8.853, 8.052, 12.892], [7.301, 9.563, 6.85], [8.658, 9.953, 6.072], [1.502, 4.962, 12.907], [1.328, 9.913, 10.871], [10.303, 7.266, 7.236], [7.348, 1.524, 11.1], [10.142, 0.188, 8.167], [4.367, 7.405, 7.541], [7.202, 2.158, 9.648], [7.586, 9.566, 8.453], [0.325, 8.695, 6.582], [10.347, 1.604, 8.934], [0.586, 2.57, 6.307], [9.631, 5.702, 11.946], [6.732, 8.081, 6.448], [8.995, 9.553, 10.682], [4.615, 8.053, 9.959], [8.699, 9.884, 21.482], [5.2, 7.161, 21.682], [1.701, 8.636, 23.067], [1.636, 8.087, 17.989], [3.442, 2.24, 23.491], [-0.054, 0.799, 21.961], [5.193, 4.632, 21.485], [-0.053, 6.048, 21.968], [6.986, 7.395, 15.982], [5.202, 8.635, 23.072], [0.0, 5.75, 19.806], [5.27, 2.766, 17.867], [6.948, 0.797, 21.968], [3.452, 0.597, 19.842], [6.946, 2.237, 23.496], [6.917, 10.764, 19.672], [-0.05, 9.931, 23.434], [1.698, 7.161, 21.68], [1.75, 2.915, 17.846], [8.719, 4.32, 19.36], [1.696, 1.912, 21.675], [6.99, 3.182, 19.684], [8.694, 3.384, 23.072], [10.308, 7.072, 18.156], [8.846, 10.842, 17.63], [5.549, 8.039, 18.529], [8.826, 9.793, 19.365], [6.918, 5.737, 19.794], [1.694, 3.383, 23.069], [6.953, 9.931, 23.445], [5.108, 5.606, 17.745], [4.696, 10.615, 17.624], [3.449, 7.491, 23.491], [3.471, 3.289, 19.605], [-0.03, 0.583, 19.7], [5.244, 4.336, 19.355], [1.651, 9.594, 19.367], [3.483, 7.057, 18.209], [-0.054, 2.236, 23.492], [3.448, 6.048, 21.966], [8.699, 7.162, 21.68], [3.26, 10.039, 16.152], [1.706, 4.402, 19.351], [8.697, 1.914, 21.679], [3.466, 1.832, 18.157], [8.668, 2.901, 17.768], [3.452, 9.933, 23.443], [-0.049, 7.489, 23.496], [10.401, 8.548, 19.646], [6.93, 6.728, 17.804], [5.205, 9.882, 21.486], [5.198, 1.91, 21.682], [8.719, 5.627, 17.85], [8.701, 8.635, 23.069], [6.947, 6.047, 21.97], [10.467, 3.24, 19.455], [4.344, 10.072, 14.495], [3.447, 0.798, 21.965], [6.937, 4.679, 23.446], [1.704, 9.882, 21.482], [3.614, 8.053, 16.369], [5.194, 3.385, 23.071], [1.875, 10.82, 17.75], [3.391, 8.542, 19.646], [5.046, 9.708, 19.399], [8.688, 4.634, 21.488], [6.951, 7.487, 23.497], [1.694, 4.632, 21.486], [10.408, 1.828, 17.859], [10.439, 4.679, 23.442], [3.443, 4.682, 23.443], [3.445, 5.789, 19.844], [10.132, 7.402, 16.222], [1.539, 9.82, 15.067], [0.794, 0.874, 14.265], [3.347, 5.951, 14.39], [1.853, 5.609, 17.686], [7.421, 10.148, 12.86], [3.96, 1.497, 13.926], [1.946, 3.898, 15.771], [3.259, 1.66, 15.842], [5.164, 7.591, 14.647], [8.366, 8.188, 18.266], [7.038, 1.856, 18.22], [9.964, 10.43, 13.124], [8.604, 9.067, 15.803], [5.804, 5.83, 11.518], [1.532, 7.461, 15.006], [3.358, 3.422, 13.782], [4.035, 5.226, 11.89]]}, "run_times": ["melt and quench of 2 cells with the learned potential PET-MAD, 64 runs (162 atoms): 1,805 to 4,701 s each on 4 vCPUs (AMD EPYC, Intel Xeon).", "r²SCAN relaxation, 128 runs (162 atoms): 118 to 1,779 s each on 16 vCPUs (AMD EPYC, Intel Xeon).", "HSE06 single point, 4 runs (162 atoms): 430 to 992 s each on 16 vCPUs (AMD EPYC, Intel Xeon)."]}